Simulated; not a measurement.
{"formula": "La5InGa4", "space_group": "P4/mmm", "property": "plasma frequency and Fermi velocity", "method": {"name": "r²SCAN", "program": "The DFT code and BoltzTraP2 26.3.1", "known_error": "In our tests on 28 metals, its plasma frequencies missed the measured ones by 13% in the median and were mostly too high, most of all in the magnets Fe and FeSn, at 1.7 and 2.6 times the measured."}, "notes": ["BoltzTraP2 interpolated the bands from 210 irreducible k-points. The sums over the Fermi surface are at 300 K, without spin–orbit coupling. The plasma frequency is Drude's, unscreened. All electrons are taken to have one mean free path λ, which isn't calculated. Correlations that make electrons heavier are left out."], "values": {"plasma_frequency_eV": 3.32, "rms_fermi_velocity_1e5_m_per_s": 4.96, "resistivity_times_mean_free_path_1e-16_ohm_m2": 28.7, "lowest_plasma_frequency_eV": 2.94, "highest_plasma_frequency_eV": 3.49, "resistivity_times_mean_free_path_along_best_axis_1e-16_ohm_m2": 24.9, "resistivity_times_mean_free_path_along_worst_axis_1e-16_ohm_m2": 41.6}, "structure": {"cell": {"a": 3.79, "c": 19.229}, "sites": [["La", "1a", 0, 0, 0], ["La", "2g", 0, 0, 0.194], ["La", "2g", 0, 0, 0.3895], ["In", "1d", 0.5, 0.5, 0.5], ["Ga", "2h", 0.5, 0.5, 0.0968], ["Ga", "2h", 0.5, 0.5, 0.292]], "relaxed_in": "r²SCAN", "starting_structure": "a calculated one from the Alexandria database"}, "ground_state": {"method": "r²SCAN", "program": "dft", "energy_above_hull_meV_per_atom": 60, "magnetic_order": "none"}, "notes_on_the_results": {"notes": ["The plasma frequency is 3.49 eV in the ab plane and 2.94 along c, with a root mean square of 3.32. On their own k-mesh, these sums have 0.47 states per eV and atom at the Fermi level.", "The resistivity times λ is 24.9 × 10⁻¹⁶ Ω m² in the ab plane and 41.6 along c, with a harmonic mean of 28.7."]}, "run_times": {"this_property": ["r²SCAN single point with band energies (10 atoms, 162 k-points, bands at 44 k-points): 36 s on 4 vCPUs (Intel Xeon).", "r²SCAN single point with band energies, 4 runs (10 atoms, 162 k-points): from 12 s (bands at 98 k-points) to 35 s (bands at 320 k-points) on 16 vCPUs (AMD EPYC), summing to 96 s.", "BoltzTraP2, band interpolation and Boltzmann transport, 3 runs (10 atoms, 12 bands): from 9 s (44 irreducible k-points) to 13 s (210 irreducible k-points) on 4 vCPUs (AMD EPYC), summing to 33 s.", "Together these used 30 vCPU-minutes."]}}